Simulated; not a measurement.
{"formula": "Rh2SbAs", "space_group": "Pmn2_1", "property": "Bader charges", "method": {"name": "r²SCAN, with Bader's analysis of the density", "program": "our DFT code", "known_error": "In our tests on over 100 crystals, our DFT code's and VASP's mean charges of an element differed by 0.01 e in the median, and by about 0.3 e at most, in perchlorates, where our DFT code's match a calculation with all the electrons."}, "notes": ["A Bader charge is not an oxidation state: in a salt it's usually smaller, and in an alloy it also counts how the atoms share the space.", "Our own script averages the atoms' charges, and gives any maximum of the density on a bond between two like atoms of a non-metal or metalloid to those atoms.", "Electrons between the atoms, as in an electride, count as an atom's unless the density has a maximum there.", "The values leave out spin–orbit coupling."], "values": {"mean_charges_e": {"Rh": -0.28, "Sb": 0.52, "As": 0.04}, "mean_basin_volumes_Å3": {"Rh": 16.5, "Sb": 18.9, "As": 16.5}}, "structure": {"cell": {"a": 3.715, "b": 5.92, "c": 6.221}, "sites": [["Rh", "2a", 0, 0.2303, 0], ["Rh", "2a", 0, 0.7628, 0.109], ["Sb", "2a", 0, 0.5513, 0.7173], ["As", "2a", 0, 0.0534, 0.391]], "relaxed_in": "r²SCAN", "starting_structure": "a calculated one from the Open Quantum Materials Database"}, "ground_state": {"method": "r²SCAN", "program": "our DFT code", "energy_above_hull_meV_per_atom": 35, "magnetic_order": "none"}, "run_times": {"this_property": ["Our DFT code, r²SCAN single point with Bader charges (8 atoms, 648 k-points): 56 s on 4 vCPUs (AMD EPYC)."]}}